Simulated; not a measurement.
{"formula": "Y5Zn2Sb", "space_group": "I4/mcm", "property": "plasma frequency and Fermi velocity", "method": {"name": "r²SCAN", "program": "The DFT code and BoltzTraP2 26.3.1", "known_error": "In our tests on 28 metals, its plasma frequencies missed the measured ones by 13% in the median and were mostly too high, most of all in the magnets Fe and FeSn, at 1.7 and 2.6 times the measured."}, "notes": ["BoltzTraP2 interpolated the bands from 905 irreducible k-points. The sums over the Fermi surface are at 300 K, without spin–orbit coupling. The plasma frequency is Drude's, unscreened. All electrons are taken to have one mean free path λ, which isn't calculated. Correlations that make electrons heavier are left out."], "structure": {"cell": {"a": 8.083, "c": 12.848}, "sites": [["Y", "4c", 0, 0, 0], ["Y", "16l", 0.1558, 0.6558, 0.1434], ["Zn", "8h", 0.3643, 0.8643, 0], ["Sb", "4a", 0, 0, 0.25]], "relaxed_in": "r²SCAN", "starting_structure": "a calculated one from the Alexandria database"}, "values": {"plasma_frequency_eV": 1.75, "rms_fermi_velocity_1e5_m_per_s": 2.33, "resistivity_times_mean_free_path_1e-16_ohm_m2": 40.0, "lowest_plasma_frequency_eV": 1.72, "highest_plasma_frequency_eV": 1.81, "resistivity_times_mean_free_path_along_best_axis_1e-16_ohm_m2": 38.0, "resistivity_times_mean_free_path_along_worst_axis_1e-16_ohm_m2": 41.1}, "ground_state": {"method": "r²SCAN", "program": "dft", "energy_above_hull_meV_per_atom": 0, "magnetic_order": "none"}, "notes_on_the_results": {"notes": ["The plasma frequency is 1.72 eV in the ab plane and 1.81 along c, with a root mean square of 1.75. On their own k-mesh, these sums have 0.57 states per eV and atom at the Fermi level.", "The resistivity times λ is 41.1 × 10⁻¹⁶ Ω m² in the ab plane and 38.0 along c, with a harmonic mean of 40.0."]}, "run_times": {"this_property": ["r²SCAN single point with band energies, 9 runs (16 atoms, 5×5×5 k-mesh): from 10 s (bands at 27 k-points) to 67 s (bands at 905 k-points) on 16 vCPUs (AMD EPYC), summing to 4.8 min.", "BoltzTraP2, band interpolation and Boltzmann transport, 5 runs (16 atoms, 10 bands): from 2 s (59 irreducible k-points) to 10 s (905 irreducible k-points) on 4 vCPUs (Intel Xeon), summing to 24 s.", "Together these used 78 vCPU-minutes."]}}